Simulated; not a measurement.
{"series": "Atoms on a site of S, beside another of the same in the same plane of atoms, in monolayer WS₂", "what_changes": "what is put in", "about": "These values are gathered from the members' own records, and the series may have further members that aren't given here. A pair of members is compared in the methods that have both. The methods disagree on it if two put it in opposite orders, each by more than any stated margin, and it's otherwise too close to tell if one is within that margin. Signs are counted likewise. A percentage is null where the mean size is within the margin. Agreement between methods doesn't show that they're right.", "quantities": [{"quantity": "the neutral defect's formation energy, with every element from its own phase, in eV", "methods_and_checks": ["Plane-wave DFT, of single defects or pairs in free-standing monolayers, in cells of 72 to 252 sites at Γ, with no spin–orbit coupling. Each charge's lowest shape and spin was searched for, and charged cells are corrected to a lone defect. HSE06, r²SCAN+rVV10 and rev-vdW-DF2 are relaxed on their own lattices. The screened hybrid, whose exact exchange follows the sheet's screening, is a single point on HSE06's structure. X_Y is X on a site of Y, v a vacancy, ad an adatom and i an interstitial. The levels missed their lab check, by about 15% of the gap against 12 that were measured on substrates, and ordered those no better than chance. HSE06's type of doping was right in 24 of 26 cases. No formation energy was checked against a measurement."], "members": [{"member": "C_S–C_S", "HSE06": 7.87, "r²SCAN+rVV10": 7.57, "rev-vdW-DF2": 7.26}, {"member": "N_S–N_S", "HSE06": 3.91, "r²SCAN+rVV10": 3.1, "rev-vdW-DF2": 2.95}, {"member": "F_S–F_S", "note": "At the charge 0, r²SCAN+rVV10 has another shape or spin than HSE06, and rev-vdW-DF2 starts from that.", "HSE06": 0.1, "r²SCAN+rVV10": -0.63, "rev-vdW-DF2": -0.44}, {"member": "P_S–P_S", "note": "At the charge 0, r²SCAN+rVV10 has another shape or spin than HSE06, and rev-vdW-DF2 starts from that.", "HSE06": 4.31, "r²SCAN+rVV10": 4.22, "rev-vdW-DF2": 4.02}, {"member": "Cl_S–Cl_S", "note": "At the charge 0, r²SCAN+rVV10 has another shape or spin than HSE06, and rev-vdW-DF2 starts from that.", "HSE06": 3.35, "r²SCAN+rVV10": 2.66, "rev-vdW-DF2": 2.64}, {"member": "Se_S–Se_S", "HSE06": 0.81, "r²SCAN+rVV10": 0.94, "rev-vdW-DF2": 1.01}, {"member": "Te_S–Te_S", "HSE06": 2.6, "r²SCAN+rVV10": 2.79, "rev-vdW-DF2": 2.73}], "agreement": {"margin": 0.1, "all methods": {"on_each_member's_sign": {"agree": 6, "disagree": 0, "too_close_to_tell": 1}, "on_each_pair's_order": {"agree": 20, "disagree": 1}}, "r²SCAN+rVV10 against HSE06": {"on_each_member's_sign": {"agree": 6, "disagree": 0, "too_close_to_tell": 1}, "on_each_pair's_order": {"agree": 20, "disagree": 1}, "mean_difference": -0.329, "mean_absolute_difference_as_percent_of_the_mean_size": 12.8, "mean_absolute_difference_in_changes_between_members_as_percent_of_their_mean_size": 16.8}, "rev-vdW-DF2 against HSE06": {"on_each_member's_sign": {"agree": 6, "disagree": 0, "too_close_to_tell": 1}, "on_each_pair's_order": {"agree": 20, "disagree": 0, "too_close_to_tell": 1}, "mean_difference": -0.397, "mean_absolute_difference_as_percent_of_the_mean_size": 15.0, "mean_absolute_difference_in_changes_between_members_as_percent_of_their_mean_size": 17.3}}}, {"quantity": "the (+1/0) level, in eV above the middle of each method's own gap", "methods_and_checks": ["Plane-wave DFT, of single defects or pairs in free-standing monolayers, in cells of 72 to 252 sites at Γ, with no spin–orbit coupling. Each charge's lowest shape and spin was searched for, and charged cells are corrected to a lone defect. HSE06, r²SCAN+rVV10 and rev-vdW-DF2 are relaxed on their own lattices. The screened hybrid, whose exact exchange follows the sheet's screening, is a single point on HSE06's structure. X_Y is X on a site of Y, v a vacancy, ad an adatom and i an interstitial. The levels missed their lab check, by about 15% of the gap against 12 that were measured on substrates, and ordered those no better than chance. HSE06's type of doping was right in 24 of 26 cases. No formation energy was checked against a measurement."], "members": [{"member": "C_S–C_S", "note": "HSE06's gap is 2.36 eV.", "HSE06": -1.39, "screened hybrid": -1.35, "r²SCAN+rVV10": -1.26}, {"member": "N_S–N_S", "note": "HSE06's gap is 2.36 eV.", "HSE06": -1.42, "screened hybrid": -1.38, "r²SCAN+rVV10": -1.3, "rev-vdW-DF2": -1.28}, {"member": "F_S–F_S", "note": "HSE06's gap is 2.36 eV. At the charge 0, r²SCAN+rVV10 has another shape or spin than HSE06, and rev-vdW-DF2 starts from that.", "HSE06": -0.04, "screened hybrid": 0.0, "r²SCAN+rVV10": -0.06, "rev-vdW-DF2": -0.27}, {"member": "P_S–P_S", "note": "No such level was found in or near the gap."}, {"member": "Cl_S–Cl_S", "note": "HSE06's gap is 2.36 eV. At the charge 0, r²SCAN+rVV10 has another shape or spin than HSE06, and rev-vdW-DF2 starts from that.", "HSE06": 0.21, "screened hybrid": 0.2, "r²SCAN+rVV10": 0.15, "rev-vdW-DF2": 0.0}, {"member": "Se_S–Se_S", "note": "No such level was found in or near the gap."}, {"member": "Te_S–Te_S", "note": "No such level was found in or near the gap."}], "agreement": {"margin": 0.1, "all methods": {"on_each_member's_sign": {"agree": 2, "disagree": 0, "too_close_to_tell": 2}, "on_each_pair's_order": {"agree": 5, "disagree": 0, "too_close_to_tell": 1}}, "screened hybrid against HSE06": {"on_each_member's_sign": {"agree": 3, "disagree": 0, "too_close_to_tell": 1}, "on_each_pair's_order": {"agree": 5, "disagree": 0, "too_close_to_tell": 1}, "mean_difference": 0.0275, "mean_absolute_difference_as_percent_of_the_mean_size": 4.2, "mean_absolute_difference_in_changes_between_members_as_percent_of_their_mean_size": 2.4}, "r²SCAN+rVV10 against HSE06": {"on_each_member's_sign": {"agree": 3, "disagree": 0, "too_close_to_tell": 1}, "on_each_pair's_order": {"agree": 5, "disagree": 0, "too_close_to_tell": 1}, "mean_difference": 0.0425, "mean_absolute_difference_as_percent_of_the_mean_size": 10.8, "mean_absolute_difference_in_changes_between_members_as_percent_of_their_mean_size": 11.4}, "rev-vdW-DF2 against HSE06": {"on_each_member's_sign": {"agree": 1, "disagree": 0, "too_close_to_tell": 2}, "on_each_pair's_order": {"agree": 3, "disagree": 0}, "mean_difference": -0.1, "mean_absolute_difference_as_percent_of_the_mean_size": 34.7, "mean_absolute_difference_in_changes_between_members_as_percent_of_their_mean_size": 22.7}}}, {"quantity": "the (0/-1) level, in eV above the middle of each method's own gap", "methods_and_checks": ["Plane-wave DFT, of single defects or pairs in free-standing monolayers, in cells of 72 to 252 sites at Γ, with no spin–orbit coupling. Each charge's lowest shape and spin was searched for, and charged cells are corrected to a lone defect. HSE06, r²SCAN+rVV10 and rev-vdW-DF2 are relaxed on their own lattices. The screened hybrid, whose exact exchange follows the sheet's screening, is a single point on HSE06's structure. X_Y is X on a site of Y, v a vacancy, ad an adatom and i an interstitial. The levels missed their lab check, by about 15% of the gap against 12 that were measured on substrates, and ordered those no better than chance. HSE06's type of doping was right in 24 of 26 cases. No formation energy was checked against a measurement."], "members": [{"member": "C_S–C_S", "note": "HSE06's gap is 2.36 eV.", "HSE06": 0.16, "screened hybrid": 0.12, "r²SCAN+rVV10": 0.15, "rev-vdW-DF2": 0.21}, {"member": "N_S–N_S", "note": "HSE06's gap is 2.36 eV.", "HSE06": -0.06, "screened hybrid": -0.04, "r²SCAN+rVV10": 0.03, "rev-vdW-DF2": 0.04}, {"member": "F_S–F_S", "note": "HSE06's gap is 2.36 eV. At the charge 0, r²SCAN+rVV10 has another shape or spin than HSE06, and rev-vdW-DF2 starts from that.", "HSE06": 0.72, "screened hybrid": 0.73, "r²SCAN+rVV10": 0.73, "rev-vdW-DF2": 0.68}, {"member": "P_S–P_S", "note": "HSE06's gap is 2.36 eV. At the charge 0, r²SCAN+rVV10 has another shape or spin than HSE06, and rev-vdW-DF2 starts from that.", "HSE06": -0.53, "screened hybrid": -0.49, "r²SCAN+rVV10": -0.42, "rev-vdW-DF2": -0.39}, {"member": "Cl_S–Cl_S", "note": "HSE06's gap is 2.36 eV. At the charge 0, r²SCAN+rVV10 has another shape or spin than HSE06, and rev-vdW-DF2 starts from that. At the charge -1, r²SCAN+rVV10 has another shape or spin than HSE06, and rev-vdW-DF2 starts from that.", "HSE06": 1.1, "screened hybrid": 1.05, "r²SCAN+rVV10": 1.03, "rev-vdW-DF2": 0.97}, {"member": "Se_S–Se_S", "note": "No such level was found in or near the gap."}, {"member": "Te_S–Te_S", "note": "No such level was found in or near the gap."}], "agreement": {"margin": 0.1, "all methods": {"on_each_member's_sign": {"agree": 4, "disagree": 0, "too_close_to_tell": 1}, "on_each_pair's_order": {"agree": 10, "disagree": 0}}, "screened hybrid against HSE06": {"on_each_member's_sign": {"agree": 4, "disagree": 0, "too_close_to_tell": 1}, "on_each_pair's_order": {"agree": 10, "disagree": 0}, "mean_difference": -0.004, "mean_absolute_difference_as_percent_of_the_mean_size": 6.2, "mean_absolute_difference_in_changes_between_members_as_percent_of_their_mean_size": 5.9}, "r²SCAN+rVV10 against HSE06": {"on_each_member's_sign": {"agree": 4, "disagree": 0, "too_close_to_tell": 1}, "on_each_pair's_order": {"agree": 10, "disagree": 0}, "mean_difference": 0.026, "mean_absolute_difference_as_percent_of_the_mean_size": 11.3, "mean_absolute_difference_in_changes_between_members_as_percent_of_their_mean_size": 11.4}, "rev-vdW-DF2 against HSE06": {"on_each_member's_sign": {"agree": 4, "disagree": 0, "too_close_to_tell": 1}, "on_each_pair's_order": {"agree": 10, "disagree": 0}, "mean_difference": 0.024, "mean_absolute_difference_as_percent_of_the_mean_size": 17.9, "mean_absolute_difference_in_changes_between_members_as_percent_of_their_mean_size": 16.8}}}]}